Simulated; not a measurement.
{"material": "Lu5Ir3", "space_group": "P6_3/mcm (193)", "method": "Plane-wave PAW DFT in our DFT code, on a perfect, fully ordered crystal, which may really be disordered, or stable only at another pressure or temperature. The main method, r²SCAN, relaxed it at 0 K within its space group, and searched its primitive cell for a lower electronic or magnetic state. Its Fermi surface is in r²SCAN, PBEsol, LAK (the meta-GGA of Lebeda, Aschebrock and Kümmel), HSE06 and r²SCAN with spin–orbit coupling, all from that structure and any moments, with no further search. Spin–orbit coupling is left out unless it's named. The interpolated bands were cut into sheets at a row of energies, for a thermal mean at 295 K, and Chambers's formula was summed over the electrons' semiclassical orbits on them, without magnetic breakdown. Except in any section on phonons, the scattering isn't calculated. Every state is assumed to have either the same mean free path λ or the same relaxation time, whose size then cancels from the weak-field Hall coefficient. In r²SCAN, PBEsol, LAK, HSE06 and r²SCAN with spin–orbit coupling the sheets are the program's coarser ones, since the run with the usual ones failed. The Hall tensors for assumed scattering in r²SCAN, PBEsol, LAK, HSE06 and r²SCAN with spin–orbit coupling, at 295 K, and any bands' parts of them, come instead from further runs, in which our own code summed the weak-field limit of Chambers's formula over the sheets' triangles, with no orbits. Those sheets were cut at the usual accuracy.", "definitions": "The Hall tensor R is that of E = (R B) × J, and is negative for electrons. Its mean is a third of its trace. The Hall density is 1/|eR|, from that mean, and counts the carriers only for a single round pocket. ρλ is the resistivity times an equal path, and its mean is that of the mean conductivity. The Hall mobility is the size of the mean R over the mean resistivity, so in an anisotropic metal it mixes directions. It's left out where the anisotropy is extreme, or puts it above the mobility for every choice of axes. The ballistic conductance is per area of the named plane. x lies along a, y in the plane of a and b, and z at right angles to both.", "tests": "Our tests, as shares of a Hall tensor's largest component (or of 0.5e-10 m³/C, if that is more), for assumed scattering: in the main method, finer meshes and sheets moved about 4,000 metals' tensors at 0 K by a median 0.3%, about one in 100 by over 10%, and the worst by 56%. Our own sum over the triangles stands in for the orbits where the usual sheets failed, where ρλ differs over tenfold between directions, or where the tensors at 0 and 295 K lie very far apart. In PBEsol, VASP with BoltzTraP2 repeated 131 cells of up to 8 atoms within a median 2.5% for equal paths and 5% for equal times, though a tenth were over about 20% off, and the worst 73%. The finer settings moved the mean transverse magnetoresistance at 100 T nm by a median 0.3% of itself and up to 20%, where it's over 0.001%. HSE06's k-mesh is twice as coarse as the others', and neither it nor the phonons' meshes were tested.", "lab_check": "Our Hall coefficients missed their lab check, which was fixed beforehand for equal paths. In 15 nonmagnetic compounds at room temperature, two of them silicides and none an aluminide, the main method's differed from the measured ones by a median 59%, with one sign wrong, and 5 of 14 elements' signs were wrong too. For equal times the compounds' differed by 57%, with no sign wrong. With the phonons' own scattering they differed by 39%, with no sign wrong, in the 14 that gave a value. Most of the measurements are of films or were read off figures, and three doubtful ones were left out. Other studies of three of our worst misses, which we looked for only afterwards, differ from those used by up to tenfold and lie nearer to ours, so these figures may overstate our errors up to twofold.", "series": ["The Ir–Lu system: Hall coefficients", "Crystals in P6_3/mcm with 6 Ir and 4+6 X in the primitive cell: Hall coefficients", "Crystals in P6_3/mcm with 4+6 Lu and 6 X in the primitive cell: Hall coefficients"], "doubts": ["Some of these results are doubtful; see the notes after them."], "with_the_phonons'_scattering": "Its phonons weren't calculated, so its stability is unchecked too.", "Hall_coefficient_at_295_K_for_assumed_scattering_1e-10_m3_C": {"r²SCAN": {"equal_mean_free_paths": {"field along a": -8.38, "field along c": 2.39, "mean": -4.79}, "equal_relaxation_times": {"field along a": 0.578, "field along c": 0.874, "mean": 0.676}}, "PBEsol": {"equal_mean_free_paths": {"field along a": -8.53, "field along c": 2.46, "mean": -4.87}, "equal_relaxation_times": {"field along a": 0.451, "field along c": 0.306, "mean": 0.403}}, "LAK": {"equal_mean_free_paths": {"field along a": -8.54, "field along c": 2.07, "mean": -5.0}, "equal_relaxation_times": {"field along a": 0.908, "field along c": 1.41, "mean": 1.07}}, "HSE06": {"equal_mean_free_paths": {"field along a": -7.43, "field along c": 3.33, "mean": -3.85}, "equal_relaxation_times": {"field along a": -0.36, "field along c": 0.514, "mean": -0.069}}, "r²SCAN with spin–orbit coupling": {"equal_mean_free_paths": {"field along a": -1.16, "field along c": 5.85, "mean": 1.18}, "equal_relaxation_times": {"field along a": -0.031, "field along c": 1.88, "mean": 0.605}}}, "its_mean_for_equal_paths": {"sign": "The methods disagree on its sign.", "range_across_methods_1e-10_m3_C": 6.18, "as_percent_of_their_mean_size": 160.0, "equal_times_give_the_opposite_sign_in": ["r²SCAN", "PBEsol", "LAK"]}, "from_that_mean": {"HSE06": {"sign": "as of electrons", "Hall_density_1e22_per_cm3": 1.62, "Hall_density_per_atom": 0.35, "Hall_mobility_for_each_nm_of_path_cm2_V_s": 1.37}, "r²SCAN with spin–orbit coupling": {"sign": "as of holes", "Hall_density_1e22_per_cm3": 5.29, "Hall_density_per_atom": 1.14, "Hall_mobility_for_each_nm_of_path_cm2_V_s": 0.334}}, "by_band_in_r²SCAN_for_equal_paths": {"about": "The bands near the Fermi level, upwards in energy, but for those with next to no part. Two that a screw axis sticks together on a face of the zone count as one.", "bands": [{"percent_of_the_conductivity": 51.9, "part_of_the_mean_Hall_coefficient_1e-10_m3_C": 5.85}, {"percent_of_the_conductivity": 47.9, "part_of_the_mean_Hall_coefficient_1e-10_m3_C": -10.5}, {"percent_of_the_conductivity": 0.2, "part_of_the_mean_Hall_coefficient_1e-10_m3_C": -0.193}]}, "magnetoresistance": {"about": "The rise of the resistivity in a field, in % and to no finer than 0.001, for equal paths. It depends only on the field times the path. A mean is over fields and currents along x, y and z. These values have no lab check.", "transverse_mean": {"r²SCAN": {"100 T nm": 3.2, "1000 T nm": 73.0}, "PBEsol": {"100 T nm": 3.4, "1000 T nm": 76.0}, "LAK": {"100 T nm": 3.6, "1000 T nm": 75.0}, "HSE06": {"100 T nm": 3.6, "1000 T nm": 74.0}, "r²SCAN with spin–orbit coupling": {"100 T nm": 2.6, "1000 T nm": 68.0}}, "longitudinal_mean": {"r²SCAN": {"100 T nm": 1.7, "1000 T nm": 24.0}, "PBEsol": {"100 T nm": 1.9, "1000 T nm": 24.0}, "LAK": {"100 T nm": 1.9, "1000 T nm": 25.0}, "HSE06": {"100 T nm": 2.0, "1000 T nm": 26.0}, "r²SCAN with spin–orbit coupling": {"100 T nm": 0.96, "1000 T nm": 18.0}}, "in_r²SCAN_at_100_T_nm": {"field along x": {"current along x": 2.4, "current along y": 5.5, "current along z": 2.3}, "field along y": {"current along x": 5.5, "current along y": 2.4, "current along z": 2.3}, "field along z": {"current along x": 1.7, "current along y": 1.7, "current along z": 0.39}}}, "Fermi_surface": {"r²SCAN": {"rho_lambda_1e-16_ohm_m2": {"along a": 29.1, "along c": 28.1, "mean": 28.8}, "mean_speed_1e5_m_s": 3.84, "ballistic_conductance_1e15_S_m2": {"(0001)": 0.25, "(10-10)": 0.252, "(11-20)": 0.251, "(10-11)": 0.265}}, "PBEsol": {"rho_lambda_1e-16_ohm_m2": {"along a": 27.8, "along c": 26.8, "mean": 27.5}, "mean_speed_1e5_m_s": 3.64, "ballistic_conductance_1e15_S_m2": {"(0001)": 0.261, "(10-10)": 0.263, "(11-20)": 0.263, "(10-11)": 0.278}}, "LAK": {"rho_lambda_1e-16_ohm_m2": {"along a": 29.5, "along c": 28.6, "mean": 29.2}, "mean_speed_1e5_m_s": 3.94, "ballistic_conductance_1e15_S_m2": {"(0001)": 0.247, "(10-10)": 0.249, "(11-20)": 0.248, "(10-11)": 0.261}}, "HSE06": {"rho_lambda_1e-16_ohm_m2": {"along a": 27.4, "along c": 29.4, "mean": 28.1}, "mean_speed_1e5_m_s": 4.57, "ballistic_conductance_1e15_S_m2": {"(0001)": 0.246, "(10-10)": 0.266, "(11-20)": 0.265, "(10-11)": 0.267}}, "r²SCAN with spin–orbit coupling": {"rho_lambda_1e-16_ohm_m2": {"along a": 37.6, "along c": 31.4, "mean": 35.3}, "mean_speed_1e5_m_s": 3.03, "ballistic_conductance_1e15_S_m2": {"(0001)": 0.219, "(10-10)": 0.2, "(11-20)": 0.198, "(10-11)": 0.221}}}, "at_0_K": {"Hall_coefficient_1e-10_m3_C": {"r²SCAN": {"equal_mean_free_paths": {"field along a": -9.54, "field along c": 1.38, "mean": -5.9}}}, "largest_change_of_a_component_with_finer_meshes_and_sheets_in_r²SCAN": {"equal_mean_free_paths": {"1e-10_m3_C": 0.03, "percent_of_the_largest_component": 0.3}, "equal_relaxation_times": {"1e-10_m3_C": 0.059, "percent_of_the_largest_component": 9.6}}}, "copper_calculated_likewise": {"Hall_coefficient_at_295_K_1e-10_m3_C": {"with_the_phonons'_scattering": {"r²SCAN": -0.399, "PBEsol": -0.389, "RPBE": -0.477}, "equal_mean_free_paths": {"r²SCAN": -0.357, "PBEsol": -0.358, "LAK": -0.35, "HSE06": -0.375}, "equal_relaxation_times": {"r²SCAN": -0.452, "PBEsol": -0.453, "LAK": -0.444, "HSE06": -0.472}}, "transverse_magnetoresistance_at_100_T_nm_percent": {"r²SCAN": 0.027, "PBEsol": 0.027, "LAK": 0.027, "HSE06": 0.028}}, "structure_in_r²SCAN": {"conventional_cell": {"lengths_A": [8.1495, 8.1495, 6.0008], "angles_deg": [90.0, 90.0, 120.0]}, "primitive_vectors_A": [[8.1495, 0.0, 0.0], [-4.0747, 7.0577, 0.0], [0.0, 0.0, 6.0008]], "fractional_sites": [["Lu", 0.3333, 0.6667, 0.0], ["Lu", 0.6667, 0.3333, 0.5], ["Lu", 0.6667, 0.3333, 0.0], ["Lu", 0.3333, 0.6667, 0.5], ["Lu", 0.2631, 0.0, 0.25], ["Lu", 0.0, 0.2631, 0.25], ["Lu", 0.7369, 0.7369, 0.25], ["Lu", 0.7369, 0.0, 0.75], ["Lu", 0.0, 0.7369, 0.75], ["Lu", 0.2631, 0.2631, 0.75], ["Ir", 0.6121, 0.0, 0.25], ["Ir", 0.0, 0.6121, 0.25], ["Ir", 0.3879, 0.3879, 0.25], ["Ir", 0.3879, 0.0, 0.75], ["Ir", 0.0, 0.3879, 0.75], ["Ir", 0.6121, 0.6121, 0.75]]}, "notes_on_the_results": {"doubts": ["In HSE06 the program warned of a possible lower state, with a gap or unpaired spins, though true metals can get that warning too. None was searched for.", "The mean Hall coefficient's sign depends on the scattering: r²SCAN's for equal paths is the opposite of that for equal times, and so may be wrong.", "At 0 K, finer settings move r²SCAN's Hall tensor for equal times by over 5% of its largest component.", "In PBEsol the Hall tensor's terms change sharply with energy, which our row of energies may not resolve, so at 295 K it may be 10% off or more."]}, "run_times": ["r²SCAN relaxation of the crystal, with a search for lower electronic states, in our DFT code (16 atoms): 232 s on 32 vCPUs (AMD EPYC).", "r²SCAN Fermi sheets at 295 K, with their orbits in a magnetic field, in our DFT code, in which at least one calculation stopped for want of memory: 163 s on 16 vCPUs (AMD EPYC).", "r²SCAN Fermi sheets at 295 K, with their orbits in a magnetic field, in our DFT code (16 atoms): 128 s on 16 vCPUs (AMD EPYC).", "r²SCAN Fermi sheets at 0 K, with their orbits in a magnetic field, in our DFT code, 2 runs (16 atoms): 81 to 148 s each on 16 vCPUs (Intel Xeon).", "PBEsol Fermi sheets at 295 K, with their orbits in a magnetic field, in our DFT code, in which at least one calculation stopped for want of memory: 300 s on 16 vCPUs (AMD EPYC).", "PBEsol Fermi sheets at 295 K, with their orbits in a magnetic field, in our DFT code (16 atoms): 170 s on 16 vCPUs (Intel Xeon).", "LAK Fermi sheets at 295 K, with their orbits in a magnetic field, in our DFT code, in which at least one calculation stopped for want of memory: 255 s on 16 vCPUs (Intel Xeon).", "LAK Fermi sheets at 295 K, with their orbits in a magnetic field, in our DFT code (16 atoms): 224 s on 16 vCPUs (Intel Xeon).", "HSE06 Fermi sheets at 295 K, with their orbits in a magnetic field, in our DFT code, in which at least one calculation stopped for want of memory: 294 s on 16 vCPUs (AMD EPYC).", "HSE06 Fermi sheets at 295 K, with their orbits in a magnetic field, in our DFT code (16 atoms): 152 s on 16 vCPUs (AMD EPYC).", "r²SCAN with spin–orbit coupling Fermi sheets at 295 K, with their orbits in a magnetic field, in our DFT code, in which at least one calculation stopped for want of memory: 1,525 s on 16 vCPUs (Intel Xeon).", "r²SCAN with spin–orbit coupling Fermi sheets at 295 K, with their orbits in a magnetic field, in our DFT code (16 atoms): 473 s on 16 vCPUs (Intel Xeon).", "r²SCAN Fermi sheets at 295 K, for the sum over their triangles, in our DFT code (16 atoms): 1,129 s on 16 vCPUs (Intel Xeon).", "PBEsol Fermi sheets at 295 K, for the sum over their triangles, in our DFT code, 2 runs (16 atoms): 59 to 1,036 s each on 16 vCPUs (AMD EPYC, Intel Xeon).", "LAK Fermi sheets at 295 K, for the sum over their triangles, in our DFT code, 2 runs (16 atoms): 111 to 627 s each on 16 vCPUs (AMD EPYC).", "HSE06 Fermi sheets at 295 K, for the sum over their triangles, in our DFT code, 2 runs (16 atoms): 314 to 2,956 s each on 16 vCPUs (Intel Xeon).", "r²SCAN with spin–orbit coupling Fermi sheets at 295 K, for the sum over their triangles, in our DFT code, 2 runs (16 atoms): 421 to 1,233 s each on 16 vCPUs (AMD EPYC, Intel Xeon)."]}